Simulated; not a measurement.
{"formula": "Rb2PuI4Br2", "space_group": "C2/m", "property": "refractive index and optical absorption", "method": {"name": "r²SCAN+rVV10 by independent particles, moved to HSE06's gap, without excitons, local fields, phonons or spin–orbit coupling", "program": "dft", "known_error": "We have no test on magnets, and in our tests on 54 other crystals with direct gaps over 1.2 eV, it missed the refractive index measured below the gap by 3% on average."}, "notes": ["Spin–orbit coupling, which is left out, splits a partly filled f shell, and may change the gap and this spectrum markedly.", "The onsets share the error of HSE06's gap. We have no test on such magnets, and in our tests on four magnetic dioxides of actinides HSE06 missed the measured gap by 0.3 eV on average.", "The remaining notes are on the crystal's structure and ground state.", "A partly filled 5f shell has several states in r²SCAN, and a calculation can end in one that is up to 0.1 eV per atom above the lowest, with another gap and another ranking of the magnetic orders.", "r²SCAN puts the filled 5f levels of plutonium too high and the empty ones too low, so the real gap may be much wider than r²SCAN's, as it was by 1.5 to 2 eV in our tests of three dioxides.", "r²SCAN+rVV10 can choose the wrong magnetic order, or give one to a crystal that really has none."], "caution": "Some of these results are doubtful; see the notes after them.", "structure": {"cell": {"a": 13.739, "b": 8.14, "c": 8.466, "beta": 129.31}, "sites": [["Rb", "4i", 0.2496, 0, 0.7783], ["Pu", "2a", 0, 0, 0], ["I", "8j", 0.0361, 0.2537, 0.2886], ["Br", "4i", 0.2512, 0, 0.1876]], "relaxed_in": "r²SCAN+rVV10", "starting_structure": "a calculated one from the Alexandria database"}, "values": {"refractive_index_at_long_wavelengths": 2.05, "electronic_permittivity": 4.2, "refractive_index_at_589_nm": 2.3, "refractive_index_at_589_nm_by_polarisation": {"at 53° from a": 2.11, "at 14° from c": 2.26, "at 7° from b": 2.53}, "birefringence_at_long_wavelengths": 0.115, "birefringence_at_589_nm": 0.415, "abbe_number": null, "onset_of_direct_absorption_at_1_per_μm_eV": 1.72, "onset_above_band_gap_eV": 0.23, "onset_of_direct_absorption_at_10_per_μm_eV": 2.36, "direct_absorption_at_589_nm_per_μm": 6.7, "efficiency_of_an_ideal_solar_cell_0.5_μm_thick_by_direct_absorption_percent": 23.3}, "ground_state": {"method": "r²SCAN+rVV10", "program": "dft", "energy_above_hull_meV_per_atom": 23, "magnetic_order": "antiferromagnetic"}, "notes_on_the_results": {"notes": ["Every transition is moved up by 0.79 eV, which makes the least direct gap 1.55 eV, as in HSE06. The band gap in HSE06 is 1.49 eV, and without phonons nothing is absorbed between the two.", "The transition across r²SCAN+rVV10's least direct gap is forbidden or nearly so: its Kane energy 2|p|²/m is under 0.01 eV. No transition at that point up to 3.0 eV higher has a mean Kane energy of 1 eV.", "Some polarisation reaches 1 per μm at 1.70 eV, and at 1.92 eV all of them do, a spread of 0.22 eV. The first polarisation lies at 33° from a and the last at 40° from b, 87° apart. In between, the strongest absorption falls back to 1.5 per μm, at 1.81 eV.", "Up to 9 eV, the mean ε₂, smoothed by 0.1 eV, has 5 peaks, of which the lowest in energy and the most prominent are 2.0 at 2.4 eV, 2.8 at 5.1 eV, 2.5 at 6.3 eV and 5.8 at 8.4 eV.", "Light of 589 nm lies above the direct gap, so the index there is the real part of a complex one, which we haven't tested and which can change fast with the wavelength. The mean index doesn't rise from 656 nm to 486, where it is 2.34 and 1.95, so it has no Abbe number.", "Sunlight (AM1.5G) offers 29.5 mA/cm² above the band gap of 1.49 eV, of which a film 500 nm thick on a mirror, with no reflection at its front, absorbs 21.4 by direct transitions. With only the radiative loss of a perfect absorber with that gap, a film's efficiency would be 23.3%. That is as uncertain as the absorption near the edge.", "The shift exceeds the gap that it corrects, so the strength of the absorption near the edge is uncertain. Where that absorption is strong, the index is uncertain too, even at long wavelengths. In a magnet one shift for all transitions is crude, and those within an ion's own shell, which colour many such crystals, are missing. With Pu, spin–orbit coupling could lower the edge by anything from almost nothing to about 1.2 eV, and no value from this spectrum is corrected for that. If p, d or f levels of Pu and I form a band edge, spin–orbit coupling mixes them, which can brighten a weak or forbidden transition, though not one that parity forbids, and can shrink the spread between polarisations. r²SCAN+rVV10 misplaces the f levels of Pu, so the transitions from or to them are unreliable.", "The remaining notes are on the crystal's structure and ground state.", "The ground state's moments on plutonium are the spins alone, without the orbital moments that spin–orbit coupling brings. The real moments on plutonium, and their order, may be quite different, or they may vanish."]}, "run_times": {"this_property": ["HSE06 single point with band energies, 2 runs (18 atoms, 12 k-points, bands at 9 k-points, spin-polarised): 24 to 29 min each on 32 vCPUs.", "PBEsol+U single point, 2 runs (18 atoms, 4 k-points, spin-polarised): 31 to 69 s each on 4 vCPUs (Intel Xeon).", "PBEsol+U search for the lowest filling of the orbitals (18 atoms, 4 k-points, spin-polarised, light settings): 7.0 min on 4 vCPUs (Intel Xeon).", "r²SCAN+rVV10 single point with independent-particle optics, 2 runs (18 atoms, 64 k-points, spin-polarised): 4.5 min (1 k-point for the optics, 56 empty bands) and 45 min (146 empty bands, k·p interpolation between the k-points) on 16 vCPUs.", "Together these used 42 vCPU-hours."]}}